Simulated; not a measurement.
{"formula": "C20H15NO", "space_group": "P-1", "property": "refractive index and optical absorption", "method": {"name": "r²SCAN+rVV10 by independent particles, moved to HSE06's gap, without excitons, local fields, phonons or spin–orbit coupling", "program": "dft", "known_error": "In our tests on three crystals of molecules or rare-gas atoms the refractive index was 6 to 9% too high, partly because their relaxed cells are denser than the measured ones."}, "notes": ["Local fields, which are strong in a molecule or a molecular ion, would lower the index most along its bonds, and can halve the birefringence, though they hardly changed a carbonate's.", "The onsets rest on HSE06's gap, which is too narrow in such crystals, and leave out excitons, which lower a real edge and so take back much of that error, or reverse it. In our two tests, that gap lay 0.3 and 0.4 eV above the measured edge of absorption.", "Coordinates of k are in the reciprocal axes of the conventional cell.", "The remaining notes are on the crystal's structure and ground state.", "In a crystal of molecules, the gap in r²SCAN+rVV10 was typically 35 to 45% narrower than by G₀W₀ in our tests."], "values": {"refractive_index_at_long_wavelengths": 2.0, "electronic_permittivity": 4.01, "refractive_index_at_589_nm": 2.17, "refractive_index_at_589_nm_by_polarisation": {"at 18° from a": 1.7, "at 23° from b": 2.28, "at 35° from c": 2.45}, "birefringence_at_long_wavelengths": 0.59, "birefringence_at_589_nm": 0.756, "abbe_number": 6.1, "onset_of_direct_absorption_at_1_per_μm_eV": 2.82, "onset_above_band_gap_eV": 0.0, "onset_of_direct_absorption_at_10_per_μm_eV": 2.88, "direct_absorption_at_589_nm_per_μm": 0, "efficiency_of_an_ideal_solar_cell_0.5_μm_thick_by_direct_absorption_percent": 6.5}, "structure": {"cell": {"a": 7.019, "b": 8.848, "c": 11.745, "alpha": 88.68, "beta": 81.2, "gamma": 68.47}, "sites": [["C", "2i", 0.0153, 0.1894, 0.1995], ["C", "2i", 0.0232, 0.8019, 0.3168], ["C", "2i", 0.03, 0.0329, 0.6645], ["C", "2i", 0.0428, 0.0286, 0.2324], ["C", "2i", 0.0936, 0.6571, 0.6095], ["C", "2i", 0.099, 0.2118, 0.0905], ["C", "2i", 0.1116, 0.6662, 0.7259], ["C", "2i", 0.1297, 0.7527, 0.2027], ["C", "2i", 0.1456, 0.8966, 0.1494], ["C", "2i", 0.1752, 0.5907, 0.1622], ["C", "2i", 0.2148, 0.5188, 0.5418], ["C", "2i", 0.2376, 0.9235, 0.0397], ["C", "2i", 0.2569, 0.5338, 0.7715], ["C", "2i", 0.2935, 0.1197, 0.9065], ["C", "2i", 0.3598, 0.8011, 0.9559], ["C", "2i", 0.3581, 0.386, 0.5872], ["C", "2i", 0.3787, 0.3968, 0.7027], ["C", "2i", 0.4073, 0.0012, 0.8253], ["C", "2i", 0.444, 0.8377, 0.8511], ["C", "2i", 0.4833, 0.2347, 0.515], ["H", "2i", 0.0177, 0.2414, 0.4275], ["H", "2i", 0.0178, 0.2801, 0.6235], ["H", "2i", 0.0891, 0.3302, 0.0596], ["H", "2i", 0.1162, 0.9624, 0.587], ["H", "2i", 0.1383, 0.5143, 0.2321], ["H", "2i", 0.1992, 0.5135, 0.4517], ["H", "2i", 0.2617, 0.2476, 0.8943], ["H", "2i", 0.2755, 0.5395, 0.8612], ["H", "2i", 0.3842, 0.6771, 0.9787], ["H", "2i", 0.3766, 0.8348, 0.4491], ["H", "2i", 0.394, 0.1563, 0.5124], ["H", "2i", 0.469, 0.0351, 0.7428], ["H", "2i", 0.4951, 0.2976, 0.7387], ["H", "2i", 0.4617, 0.259, 0.2114], ["H", "2i", 0.5293, 0.2627, 0.4264], ["O", "2i", 0.241, 0.5295, 0.0636], ["N", "2i", 0.21, 0.084, 0.0129]], "relaxed_in": "r²SCAN+rVV10", "starting_structure": "a measured one from the Crystallography Open Database"}, "ground_state": {"method": "r²SCAN+rVV10", "program": "dft", "energy_above_hull_meV_per_atom": 191, "magnetic_order": "none"}, "notes_on_the_results": {"notes": ["Every transition is moved up by 0.58 eV, which makes the least direct gap 2.82 eV, as in HSE06. That is also its band gap.", "The transition across r²SCAN+rVV10's least direct gap, at the zone-boundary point k = (0.5, 0.5, 0.5), is weak: its Kane energy 2|p|²/m is 0.43 eV, as a mean over polarisations. The first transition at that point whose mean Kane energy is 1 eV or more lies 0.57 eV higher. But absorption is strong just above that gap, so the transition across the least direct gap doesn't describe the edge.", "Some polarisation reaches 1 per μm at 2.82 eV, and at 3.15 eV all of them do, a spread of 0.33 eV. The first polarisation lies at 20° from c and the last at 57° from b, 60° apart. In between, the strongest absorption falls back to 0.91 per μm, at 3.12 eV.", "Up to 10 eV, the mean ε₂, smoothed by 0.1 eV, has peaks of 6.3 at 3.8 eV and 3.7 at 5.5 eV.", "Sunlight (AM1.5G) offers 2.9 mA/cm² above the band gap of 2.82 eV, of which a film 500 nm thick on a mirror, with no reflection at its front, absorbs 2.8. With only the radiative loss of a perfect absorber with that gap, a film's efficiency would be 6.5%.", "The remaining notes are on the crystal's structure and ground state.", "Its volume ends 7% smaller than in the measured structure from which it began. The calculation leaves out thermal and zero-point expansion."]}, "run_times": {"this_property": ["HSE06 single point with band energies (74 atoms, 18 k-points, bands at 6 k-points): 48 s on 32 vCPUs (Intel Xeon).", "r²SCAN+rVV10 single point with independent-particle optics (74 atoms, 30 k-points, 275 bands, k·p interpolation between the k-points): 38 s on 16 vCPUs (AMD EPYC).", "r²SCAN+rVV10 single point with independent-particle optics (74 atoms, 30 k-points, 1 k-point for the optics, 94 empty bands): 48 s on 16 vCPUs (Intel Xeon).", "Together these used 49 vCPU-minutes."]}}